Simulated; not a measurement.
{"formula": "Ba2Ag6ZnGa", "space_group": "R-3m", "property": "electric field gradients and quadrupole couplings", "method": {"name": "r²SCAN", "program": "dft", "known_error": "In our tests on 74 crystals, 83 quadrupole couplings of various elements lay typically 10% from the measured ones, and within 25% four times in five, though small ones can be far off."}, "notes": ["The gradients are for atoms at rest. Vzz is the tensor's principal value of largest size. A coupling is the size of eQVzz/h, for the isotope's tabulated quadrupole moment Q (Stone, IAEA, INDC(NDS)-0833, 2021)."], "caution": "Some of these results are doubtful; see the notes after them.", "structure": {"cell": {"a": 6.947, "c": 17.837}, "sites": [["Ba", "6c", 0, 0, 0.2875], ["Ag", "18h", 0.1357, 0.8643, 0.1146], ["Zn", "3a", 0, 0, 0], ["Ga", "3b", 0, 0, 0.5]], "relaxed_in": "r²SCAN", "starting_structure": "a calculated one from the Alexandria database"}, "values": {"sites": {"Ba": {"Vzz_1e21_V_per_m2": -4.78, "asymmetry": 0.0, "isotope": "137Ba", "quadrupole_coupling_size_MHz": 27.3, "highest_NQR_line_MHz": 13.6}, "Ag": {"Vzz_1e21_V_per_m2": -9.94, "asymmetry": 0.44}, "Zn": {"Vzz_1e21_V_per_m2": -5.38, "asymmetry": 0.0, "isotope": "67Zn", "quadrupole_coupling_size_MHz": 15.9, "highest_NQR_line_MHz": 4.76}, "Ga": {"Vzz_1e21_V_per_m2": 4.15, "asymmetry": 0.0, "Vzz_axis": "along c", "isotope": "69Ga", "quadrupole_coupling_size_MHz": 17.2, "highest_NQR_line_MHz": 8.58}}}, "ground_state": {"method": "r²SCAN", "program": "dft", "energy_above_hull_meV_per_atom": 62, "magnetic_order": "none"}, "notes_on_the_results": {"notes": ["By Löwdin's projections, Ga's p orbital along the axis of Vzz holds 0.96 electrons, and the two across it 1.01 each on average. These counts move charge from anions to cations, so they compare only between sites with like neighbours, and to about 0.03 electron. In our tests an imbalance of under 0.2 electron followed the gradient poorly.", "At Ba, Ag and Zn, a coarser mesh of k-points may change the gradient by up to a quarter, or by 0.04 × 10²¹ V/m² where it is small."]}, "run_times": {"this_property": ["r²SCAN single point with electric field gradients, 2 runs (10 atoms): 15 s (9×9×9 k-mesh) and 46 s (12×12×12 k-mesh) on 16 vCPUs (Intel Xeon).", "r²SCAN single point (10 atoms, 7×7×7 k-mesh): 49 s on 4 vCPUs (Intel Xeon).", "Together these used 20 vCPU-minutes."]}}